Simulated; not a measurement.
{"formula": "YAu3Al", "space_group": "P2_1/m", "property": "Bader charges", "method": {"name": "r²SCAN, with Bader's analysis of the density", "program": "our DFT code", "known_error": "In our tests on over 100 crystals, our DFT code's and VASP's mean charges of an element differed by 0.01 e in the median, and by about 0.3 e at most, in perchlorates, where our DFT code's match a calculation with all the electrons."}, "notes": ["Sites are numbered by element in the order of the structure's list, and are given only where an element's atoms differ by 0.05 e or more.", "A Bader charge is not an oxidation state: in a salt it's usually smaller, and in an alloy it also counts how the atoms share the space.", "Our own script averages the atoms' charges, and gives any maximum of the density on a bond between two like atoms of a non-metal or metalloid to those atoms.", "Electrons between the atoms, as in an electride, count as an atom's unless the density has a maximum there.", "The values leave out spin–orbit coupling."], "structure": {"cell": {"a": 6.568, "b": 4.383, "c": 6.978, "beta": 105.37}, "sites": [["Y", "2e", 0.1938, 0.25, 0.1905], ["Au", "2e", 0.0987, 0.25, 0.7366], ["Au", "2e", 0.4803, 0.25, 0.6255], ["Au", "2e", 0.6522, 0.25, 0.0467], ["Al", "2e", 0.7785, 0.25, 0.4366]], "relaxed_in": "r²SCAN", "starting_structure": "a calculated one from the Alexandria database"}, "values": {"mean_charges_e": {"Y": 1.84, "Au": -1.22, "Al": 1.82}, "charges_of_unlike_sites_e": {"Au1": -1.6, "Au2": -1.24, "Au3": -0.83}, "mean_basin_volumes_Å3": {"Y": 15.0, "Au": 24.8, "Al": 7.4}}, "ground_state": {"method": "r²SCAN", "program": "our DFT code", "energy_above_hull_meV_per_atom": 24, "magnetic_order": "none"}, "run_times": {"this_property": ["Our DFT code, r²SCAN single point with Bader charges (10 atoms, 448 k-points): 16 s on 16 vCPUs (AMD EPYC)."]}}